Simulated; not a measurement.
{"fragment": "AlH3(N(CH3)3)", "formula": "AlC3H12N", "covered_by": "Cl*, 12 in the cell, or 8.8 a nm²", "face": "γ-TiAl(110)", "about": "Part of a network of reactions for the thermal atomic layer deposition of TiAl on itself. The slab was cut from the crystal at rev-vdW-DF2's lattice (a = 2.808, c = 4.064 Å), and is 8.4 Å thick, with its lowest 57% of atoms held and Al outermost. Its indices are those of the usual four-atom cell, whose a is √2 times that one. In rev-vdW-DF2 it had the lowest surface energy, by only 1 to 3%, of 8 endings of 5 low-index faces that aren't polar, each in its smallest cell, at chemical potentials midway between those of the film's equilibria with its two neighbouring solids. In rev-vdW-DF2's tests of this slab with Cl, CO and an adatom, a finer k-mesh than the energies' moved an energy of adsorption by up to 0.02 eV (1.3%), a wider cell (where the site was the same) by 0.02 eV (1.4%), and more held layers by 0.09 eV (6.0%), where the percentages are of those energies' mean size. The film is taken to be this form of the crystal, though it may grow in another, or be amorphous. The clean slab has no moment in rev-vdW-DF2, but r²SCAN+rVV10 has a magnetic state that is 5 meV an atom lower, which isn't used.", "method": "Plane-wave PAW DFT in our DFT code. rev-vdW-DF2 made the structures and vibrations, from starts that learned potentials proposed, and r²SCAN+rVV10, optB88-vdW and RPBE are single points on those structures. optB88-vdW is close kin to rev-vdW-DF2, so their agreement shows little. RPBE has no dispersion, so it binds large fragments too weakly, to the slab and to each other. A star marks what is adsorbed. Energies are electronic, with no zero-point energy unless they say so. PET-MAD ran with D3 dispersion. The slab is Al48Ti36, with its lowest 48 atoms held, in a cell of 1.37 nm² by 30 Å, with a dipole correction. Its k-mesh is 2×2 shifted for structures and 3×3 for energies, which are extrapolated from a Gaussian smearing of 0.2 eV. Each energy had a search for lower electronic states. rev-vdW-DF2's also tested for a magnet, and the other methods have spin only where it found one. In a bond or a structure the slab's atoms are marked (s) and the layer's (l), and z is from the slab's highest atom under the layer alone. Atoms count as bonded within 1.22 times the sum of their covalent radii plus 0.1 Å, and hollows of different stacking aren't told apart. Wavenumbers are with the slab held still, so by the reduced mass the stretch of a bond to one of its atoms is too low, by up to about half where that atom is much the lighter. The layer is held still too, so the stretch of a heavy atom's bond to one of its light atoms can be several times too low. The layer's copies are spectators, and whatever the equation names is added to them. Every structure has that same count, which stay whole on the slab but are arranged anew, and its energy is taken against the layer alone, as its own search arranged it, which needn't be the lowest way. What is added can squeeze the spectators into the rest of a small cell, which can cost more than on a wide face at this coverage. Only a metal atom that is added, bare or in a complex, may bond to spectators, and not if one of its ligands is their like. Any other bond to one counts as another species, and so as another step. Whether such a layer would form, or last at a process's temperature, isn't tested here.", "the_layer_alone_in_rev-vdW-DF2": {"copies_by_their_bonds": {"Cl to 2 Al": 4, "Cl to 1 Al": 4, "Cl to 1 Al and 2 Ti": 2, "Cl to 2 Al and 2 Ti": 2}, "it_rebuilds_the_face": "It moves atoms of the slab by up to about 1.4 Å."}, "known_errors": ["Against 9 binding energies of H, O and small molecules on Ru, Rh and Ir, derived from measurements, the mean absolute error was 0.33 eV (29% of the mean size) in rev-vdW-DF2, 0.49 (43%) in r²SCAN+rVV10, 0.33 (29%) in optB88-vdW and 0.29 (25%) in RPBE. In rev-vdW-DF2, all of them were too strong. RPBE's error is mostly that of NH₃ and two alkanes, which it binds too weakly or not at all. In rev-vdW-DF2, 7 differences between them of over 0.2 eV (0.61 on average) were 25% off, and 100% had the right sign. So rev-vdW-DF2 missed our pass mark (0.2 eV and 25%, with differences under 50% off and 85% right in sign). Trends between faces are barely tested. No measured case had a halogen, a precursor or a large ligand, or was on Mo or a compound.", "In all 26 whole reactions that were checked against tabulated enthalpies (of metal halides, carbonyls and RuO₄), all four methods put the way from the gaseous precursor to the film too far uphill, by a mean 1.6 to 1.9 eV a molecule (47% to 57% of the mean size). Their spread doesn't show this error, and how it's shared among the steps is unknown.", "That check is of clean faces. Among spectators only two values were checked, water's binding among O on Ru and CO's barrier to burning among O on Rh (with 0.44 of a layer, against the measured 0.5), and the mean absolute error was 0.18 eV (20% of the mean size) in rev-vdW-DF2, 0.33 (37%) in r²SCAN+rVV10, 0.18 (21%) in optB88-vdW and 0.27 (30%) in RPBE. These are too few for a pass.", "A lower arrangement may exist. A fragment that is no step's reactant has seldom had such a start.", "Of 161 random states and tops on covered faces, a search twice as long from another seed found one lower by over 0.1 eV for 29 (18%), by 1.12 eV at most, and only a higher one for 25. It found one for 1 of the 2 that had none.", "In 14 random cases with no spin in the narrower cells, VASP's r²SCAN+rVV10 gave the saddles' heights over their two ends within 0.008 eV of this program's on average (1.0% of their mean size), and 0.04 eV at worst."], "search": "The learned potential PET-MAD relaxed 112 starts, and then 64 changes to the lowest. The starts brought the free molecule down onto the layer or into a hole in it, or took its poses from the clean face, so a lower form may lie behind a barrier. One more lay on top of the layer, with its bonds held until DFT took over. Some were set aside, as one of the slab's atoms left its site (35 starts); it broke up (11 starts). Another learned potential relaxed the lowest again. DFT relaxed 7 of the proposed structures.", "reaction": "AlH3(N(CH3)3)(g) → AlH3(N(CH3)3)*", "its_energy_eV": {"covered": {"rev-vdW-DF2": -1.97, "r²SCAN+rVV10": -2.19, "optB88-vdW": -2.07, "RPBE": -0.89, "range": "1.30 eV, 73% of their mean size (0.22 eV without RPBE)", "signs": "agree"}, "clean": {"rev-vdW-DF2": -1.9, "r²SCAN+rVV10": -2.16, "optB88-vdW": -1.82, "RPBE": -1.03}}, "rise_from_the_clean_face_eV": {"rev-vdW-DF2": -0.07, "r²SCAN+rVV10": -0.03, "optB88-vdW": -0.24, "RPBE": 0.14, "range": "0.38 eV, 317% of their mean size (0.21 eV without RPBE)", "signs": "differ, but only by RPBE's"}, "entrance": "PET-MAD pressed the molecule through the layer onto the slab and lifted it off in several ways, and DFT relaxed only the highest point of the lowest one or two, with the height of its centre held and springs that keep its bonds from stretching far, which can raise it. A point whose layer then moved by over 0.8 Å is passed over, so the easiest way in may be lower. It lay 3.6 Å from the slab, and at -0.25 eV against the free molecule in rev-vdW-DF2. So no clear barrier over the gas was seen, but the potential may hide one further in. The layer moved by up to 0.5 Å in that relaxation, so a point further in may lie higher.", "in_rev-vdW-DF2": {"bonded": "Al to 3 Al; H to 1 Al (×3); Al to a spectator's Cl", "bonded_on_the_clean_face": "Al to 4 Al and 1 Ti; H to 1 Al and 2 Ti; H to 1 Al (×2)", "bonds_to_the_slab_Å": {"Al1–Al(s)": [2.82, 2.83, 3.0], "H15–Al(s)": [1.73], "H16–Al(s)": [1.76], "H17–Al(s)": [1.83]}, "own_bonds_Å": {"Al1–N6": 2.06, "C2–N6": 1.49, "N6–C7": 1.49, "N6–C11": 1.49, "Al1–H15": 1.72, "Al1–H16": 1.72, "Al1–H17": 1.72}, "bader_charge_e": -0.14, "bader_charges_e": {"Al1": 2.26, "C2": 0.27, "N6": -1.13, "C7": 0.28, "C11": 0.27}, "work_function_eV": {"the_layer_alone": 5.14, "with_it": 4.08}, "wavenumbers_cm-1": "56 70 94 111 160 207 260 266 292 293 311 333 413 420 519 573 719 781 796 966 972 1036 1037 1085 1087 1203 1218 1220 1226 1238 1330 1395 1397 1427 1431 1435 1437 1437 1459 1460 1467 1543 2937 2939 2944 3015 3016 3021 3045 3055 3067", "to_the_nearest_spectators_Å": ["Al1–Cl(l) 2.32", "H13–Cl(l) 2.74", "H16–Cl(l) 2.93"], "structure_Å": "Al1 0.00 0.00 1.42; C2 0.60 -1.17 4.00; H3 1.62 -0.78 3.86; H4 0.50 -2.13 3.49; H5 0.41 -1.30 5.08; N6 -0.37 -0.20 3.43; C7 -0.28 1.10 4.16; H8 -0.61 0.96 5.20; H9 0.76 1.46 4.15; H10 -0.92 1.84 3.67; C11 -1.76 -0.72 3.61; H12 -2.47 -0.03 3.15; H13 -1.85 -1.71 3.15; H14 -1.98 -0.80 4.69; H15 -1.21 -1.19 1.12; H16 -1.15 1.26 1.26; H17 1.21 -1.17 1.08; Al(s) -1.43 1.56 -0.46; Al(s) 1.69 -1.30 -0.68; Al(s) -1.51 -1.29 -0.58; Cl(l) 1.68 1.58 1.69; Cl(l) -1.06 -4.09 2.06; Cl(l) -2.01 4.03 1.71"}, "doubts": ["Some of these results are doubtful; see the notes after them."], "notes_on_the_results": {"doubts": ["AlH3(N(CH3)3)*, with the layer, moves an atom of the slab by about 1.84 Å, so it doesn't simply lie on the face as that was cut.", "In rev-vdW-DF2 2 of 7 starts of AlH3(N(CH3)3)* didn't stay as they were. The lowest of those became AlH2(N(CH3)3)* + H*, 0.12 eV above the given state, which may be short-lived.", "On PET-MAD 19 of 112 starts of AlH3(N(CH3)3)* broke up, so it may split where it reaches the slab, as most of those starts put it in a ready hole in the layer. Its state is only the lowest that stayed whole.", "The layer itself may not last. In rev-vdW-DF2 a structure of it in which one of the slab's atoms left its site lay 0.17 eV lower, and was set aside."]}, "run_times": ["a search for a fragment's layers with the learned potential PET-MAD (108 atoms): 5,760 s on 16 vCPUs (AMD EPYC).", "anneals by molecular dynamics, and relaxations with a learned potential, and not DFT (96 atoms): 136 s on one shared H100.", "relaxations with a learned potential, and not DFT, 2 runs (96 to 113 atoms): 2 s each on one shared H100.", "rev-vdW-DF2 relaxation of a slab in our DFT code, 12 runs (96 to 113 atoms): 104 to 383 s each on 16 vCPUs (AMD EPYC, Intel Xeon).", "rev-vdW-DF2 single point on a slab in our DFT code, with a search for lower electronic states, 7 runs (96 to 113 atoms): 47 to 893 s each on 16 vCPUs (AMD EPYC, Intel Xeon).", "a search for a fragment's poses with the learned potential PET-MAD (101 atoms): 606 s on 16 vCPUs (AMD EPYC).", "a search for a fragment's poses among spectators with the learned potential PET-MAD (113 atoms): 3,431 s on 16 vCPUs (AMD EPYC).", "r²SCAN+rVV10 single point on a slab in our DFT code, with a search for lower electronic states, 4 runs (96 to 113 atoms): 150 to 578 s each on 16 vCPUs (AMD EPYC, Intel Xeon).", "optB88-vdW single point on a slab in our DFT code, with a search for lower electronic states, 4 runs (96 to 113 atoms): 56 to 70 s each on 16 vCPUs (AMD EPYC).", "RPBE single point on a slab in our DFT code, with a search for lower electronic states, 4 runs (96 to 113 atoms): 53 to 83 s each on 16 vCPUs (AMD EPYC, Intel Xeon).", "rev-vdW-DF2 force constants of an adsorbate by finite differences in our DFT code, 3 runs (113 atoms): 1,062 to 1,735 s each on 16 vCPUs (Intel Xeon).", "rev-vdW-DF2 relaxation with a molecule's height held in our DFT code, with the learned potential PET-MAD choosing the steps, 2 runs (113 atoms): 161 to 165 s each on 16 vCPUs (AMD EPYC)."]}